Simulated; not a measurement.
{"formula": "Pt5CdAs", "space_group": "P4/mmm", "property": "relaxed structure and formation energy", "method": {"name": "r²SCAN", "program": "our DFT code", "known_error": "On alloys and other crystals with few anions or none in our tests, it missed measured formation enthalpies by 0.05 eV per atom and volumes by 1.5% on average."}, "notes": ["A learned potential took the relaxation's first steps, and DFT finished it. No distortion of lower symmetry was looked for, except any that an order of spins or orbitals brings, so the crystal may be unstable against one.", "The values with spin–orbit coupling rest on a further run, with no atom moved. All the others leave it out. In our tests on six compounds, our DFT code and VASP differed by 0.01 eV per atom on average in the coupling's effect on the formation energy.", "The hull is built from a list of measured and predicted phases of these elements, in the same method. Most of those were relaxed by a learned potential and then loosely by DFT, which in a few left the potential's cell as it was.", "In our tests the cohesive energies of 22 transition metals missed by 0.4 eV per atom on average, and a compound carries its elements' errors in proportion.", "The states at the Fermi level are averaged over about 0.1 eV.", "A label such as Pt1 counts that element's sites, in the structure's order.", "The formation energy is relative to fcc Pt, hcp Cd and black As (not its usual form).", "Our list of phases has no other structure of this formula, so none was compared."], "structure": {"cell": {"a": 3.981, "c": 7.228}, "sites": [["Pt", "1a", 0, 0, 0], ["Pt", "4i", 0, 0.5, 0.2863], ["Cd", "1c", 0.5, 0.5, 0], ["As", "1b", 0, 0, 0.5]], "relaxed_in": "r²SCAN", "before_relaxation": {"source": "a calculated one from the Materials Project", "space_group": "P4/mmm", "cell": {"a": 3.989, "c": 7.231}, "sites": [["Pt", "1a", 0, 0, 0], ["Pt", "4i", 0, 0.5, 0.2867], ["Cd", "1c", 0.5, 0.5, 0], ["As", "1b", 0, 0, 0.5]]}}, "values": {"formation_energy_eV_per_atom": -0.299, "energy_above_hull_meV_per_atom": 0, "cohesive_energy_eV_per_atom": 4.92, "band_gap_eV": 0.0, "states_at_fermi_level_per_eV_per_atom": 0.41, "unenhanced_sommerfeld_coefficient_mJ_per_K2_per_mol_of_atoms": 0.96, "density_g_per_cm3": 16.86, "volume_Å3_per_atom": 16.36, "magnetic_order": "none", "formation_energy_with_spin_orbit_eV_per_atom": -0.257, "band_gap_with_spin_orbit_eV": 0.0, "states_at_fermi_level_with_spin_orbit_per_eV_per_atom": 0.43, "dimensions_of_bonding": 3, "is_polar": false, "nearest_neighbours_Å": {"Pt–As": 2.52, "Pt–Cd": 2.81}, "neighbours": {"Pt1": "4 Cd at 2.81 Å and 8 Pt at 2.87 Å [cuboctahedron]", "Pt2": "2 As at 2.52 Å (104° apart), 7 Pt (4 at 2.81, 2 at 2.87 and 1 at 3.09 Å) and 2 Cd at 2.87 Å", "Cd": "12 Pt (4 at 2.81 and 8 at 2.87 Å) [cuboctahedron]", "As": "8 Pt at 2.52 Å [AsPt₈ cube]"}, "shortest_distances_of_other_pairs_Å": {"Cd–Cd": 3.98}, "lowest_mixture_of_other_formulas": [{"formula": "Pt7Cd", "space_group": "Fm-3m", "share_of_atoms": 0.429, "formation_energy_eV_per_atom": -0.144, "structure_is_from": "OQMD"}, {"formula": "Pt3Cd", "space_group": "Cmmm", "share_of_atoms": 0.357, "formation_energy_eV_per_atom": -0.243, "structure_is_from": "the Materials Project"}, {"formula": "PtAs2", "space_group": "Pa-3", "share_of_atoms": 0.214, "formation_energy_eV_per_atom": -0.592, "structure_is_from": "the Materials Project"}], "energy_above_that_mixture_meV_per_atom": -24}, "notes_on_the_results": {"notes": ["The relaxed crystal is itself among the listed phases, one from the Materials Project, and the Materials Project or the COD lists a sample in its space group.", "No lower state came from starting with parallel spins."]}, "run_times": {"relaxation_and_ground_state": ["Our DFT code, r²SCAN single point, 5 runs (7 atoms): from 8 s (72 k-points, spin-polarised) to 42 s (294 k-points, spin-polarised, light settings) on 4 vCPUs, summing to 97 s.", "Our DFT code, r²SCAN relaxation (7 atoms, 384 k-points, 5 steps): 47 s on 4 vCPUs (Intel Xeon).", "Our DFT code, r²SCAN single point with band energies (7 atoms, 384 k-points, bands at 175 k-points): 27 s on 4 vCPUs (Intel Xeon).", "Our DFT code, r²SCAN single point with density of states (7 atoms, 216 k-points, 1,728-point k-mesh for the density of states): 27 s on 4 vCPUs (AMD EPYC).", "Our DFT code, r²SCAN+SOC single point with density of states (7 atoms, 216 k-points, 1,728-point k-mesh for the density of states): 75 s on 16 vCPUs (Intel Xeon).", "Together these used 33 vCPU-minutes."]}}